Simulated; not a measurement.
{"formula": "KZn13", "space_group": "Fm-3c", "property": "a calculation that gave no result", "of": {"calculation": "the Boltzmann equation for a metal", "settings": {"spin-orbit": false, "functional": "r2SCAN"}}, "method": {"name": "An attempt at harmonic phonons and their coupling to the electrons by linear response in r²SCAN, without spin–orbit coupling, and then at the Boltzmann equation", "program": "dft"}, "caution": "The crystal's structure or ground state is in some doubt; see the notes after the results.", "structure": {"cell": {"a": 12.147}, "sites": [["K", "8a", 0.25, 0.25, 0.25], ["Zn", "8b", 0, 0, 0], ["Zn", "96i", 0, 0.1187, 0.18]], "relaxed_in": "r²SCAN", "starting_structure": "a measured one from the Crystallography Open Database"}, "ground_state": {"method": "r²SCAN", "program": "dft", "energy_above_hull_meV_per_atom": 0, "magnetic_order": "none"}, "notes_on_the_results": {"notes": ["No value is given. The calculation needed more memory than a run is given here.", "The remaining notes are on the crystal's structure and ground state.", "Its volume ends 6% smaller than in the measured structure from which it began, which is beyond the usual error."]}, "run_times": {"this_calculation": ["r²SCAN single point (28 atoms, 3×3×3 k-mesh): 14 s on 4 vCPUs (Intel Xeon).", "r²SCAN single point (28 atoms, 6×6×6 k-mesh): 9 s on 16 vCPUs (Intel Xeon).", "r²SCAN relaxation (28 atoms, 5×5×5 k-mesh, 2 steps): 5 s on 16 vCPUs (AMD EPYC).", "r²SCAN DFPT electron–phonon coupling with its ground state, Boltzmann resistivity and Eliashberg equations, out of memory (28 atoms, 108 k-points, 4-point q-mesh): 3.0 h on 60 vCPUs (Intel Xeon).", "r²SCAN DFPT electron–phonon coupling with its ground state, Boltzmann resistivity and Eliashberg equations, out of memory (28 atoms, 108 k-points, 4-point q-mesh): 2.6 h on 60 vCPUs (Intel Xeon).", "Together these used 338 vCPU-hours."]}}